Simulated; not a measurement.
{"formula": "Ta2Nb3In", "space_group": "P4/mmm", "property": "plasma frequency and Fermi velocity", "method": {"name": "r²SCAN", "program": "The DFT code and BoltzTraP2 26.3.1", "known_error": "In our tests on 28 metals, its plasma frequencies missed the measured ones by 13% in the median and were mostly too high, most of all in the magnets Fe and FeSn, at 1.7 and 2.6 times the measured."}, "notes": ["BoltzTraP2 interpolated the bands from 192 irreducible k-points. The sums over the Fermi surface are at 300 K, without spin–orbit coupling. The plasma frequency is Drude's, unscreened. All electrons are taken to have one mean free path λ, which isn't calculated. Correlations that make electrons heavier are left out."], "structure": {"cell": {"a": 3.413, "c": 9.554}, "sites": [["Ta", "2g", 0, 0, 0.1685], ["Nb", "1c", 0.5, 0.5, 0], ["Nb", "2h", 0.5, 0.5, 0.3232], ["In", "1b", 0, 0, 0.5]], "relaxed_in": "r²SCAN", "starting_structure": "a calculated one from the Alexandria database"}, "values": {"plasma_frequency_eV": 4.36, "rms_fermi_velocity_1e5_m_per_s": 4.14, "resistivity_times_mean_free_path_1e-16_ohm_m2": 11.6, "lowest_plasma_frequency_eV": 3.24, "highest_plasma_frequency_eV": 4.82, "resistivity_times_mean_free_path_along_best_axis_1e-16_ohm_m2": 9.81, "resistivity_times_mean_free_path_along_worst_axis_1e-16_ohm_m2": 18.2}, "ground_state": {"method": "r²SCAN", "program": "dft", "energy_above_hull_meV_per_atom": 29, "magnetic_order": "none"}, "notes_on_the_results": {"notes": ["The plasma frequency is 4.82 eV in the ab plane and 3.24 along c, with a root mean square of 4.36. On their own k-mesh, these sums have 0.79 states per eV and atom at the Fermi level.", "The resistivity times λ is 9.81 × 10⁻¹⁶ Ω m² in the ab plane and 18.2 along c, with a harmonic mean of 11.6."]}, "run_times": {"this_property": ["r²SCAN single point with band energies, 3 runs (6 atoms, 384 k-points): from 10 s (bands at 84 k-points) to 16 s (bands at 320 k-points) on 4 vCPUs (AMD EPYC), summing to 38 s.", "BoltzTraP2, band interpolation and Boltzmann transport, 2 runs (6 atoms, 7 bands): 3 s (84 irreducible k-points) and 3 s (192 irreducible k-points) on 4 vCPUs (AMD EPYC).", "Together these used 2.9 vCPU-minutes."]}}